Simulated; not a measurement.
{"formula": "Rb2KPaO4", "space_group": "P2/m", "property": "band gap", "method": {"name": "HSE06, without phonons or spin–orbit coupling, but for the values that name the coupling", "program": "dft", "known_error": "In our three tests on gaps that end in an empty f level, HSE06 without spin–orbit coupling lay 0 to 1.1 eV above the measured optical gap."}, "notes": ["The change that spin–orbit coupling makes to the gap is from HSE06 made self-consistent with it.", "The remaining notes are on the crystal's structure and ground state.", "Few compounds of Pa have been made, so a missing competing phase is likelier than usual."], "structure": {"cell": {"a": 6.612, "b": 3.653, "c": 6.871, "beta": 110.66}, "sites": [["Rb", "1a", 0, 0, 0], ["Rb", "1e", 0.5, 0.5, 0], ["K", "1f", 0, 0.5, 0.5], ["Pa", "1g", 0.5, 0, 0.5], ["O", "2m", 0.3101, 0, 0.6774], ["O", "2n", 0.3074, 0.5, 0.3131]], "relaxed_in": "r²SCAN", "starting_structure": "a calculated one from the Alexandria database"}, "values": {"band_gap_eV": 4.3, "gap_type": "direct", "valence_top_at": "Γ", "conduction_bottom_at": "Γ", "least_direct_gap_eV": 4.3, "band_gap_with_spin_orbit_eV": 4.16, "least_direct_gap_with_spin_orbit_eV": 4.16}, "ground_state": {"method": "r²SCAN", "program": "dft", "energy_above_hull_meV_per_atom": 23, "band_gap_eV": 3.35, "band_gap_with_spin_orbit_eV": 3.22, "magnetic_order": "none"}, "run_times": {"this_property": ["HSE06 single point with band energies, 2 runs (8 atoms, 45 k-points): 17 s (bands at 1 k-point) and 39 s (bands at 9 k-points) on 16 vCPUs.", "HSE06+SOC single point with band energies (8 atoms, 45 k-points, bands at 1 k-point): 73 s on 16 vCPUs (AMD EPYC).", "Together these used 34 vCPU-minutes."]}}